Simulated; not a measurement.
{"formula": "MnPd4Sn", "space_group": "C2/m", "property": "relaxed structure and formation energy", "method": {"name": "r²SCAN", "program": "dft", "known_error": "On magnetic metals in our tests, it missed measured formation enthalpies by 0.08 eV per atom and volumes by 2% on average. Its competing phases and elements may have used any of our builds. Put on one zero, their energies agreed within 0.13 meV per atom in nine of ten, but about one magnetic run in fifty ended in another state."}, "notes": ["A learned potential took the relaxation's first steps, and DFT finished it. No distortion of lower symmetry was looked for, except any that an order of spins or orbitals brings, so the crystal may be unstable against one.", "The values with spin–orbit coupling rest on a further run, with no atom moved and the spins started along c. All the others leave it out.", "The hull is built from a list of measured and predicted phases of these elements, in the same method. Most of those were relaxed by a learned potential and then loosely by DFT, which in a few left the potential's cell as it was.", "In our tests the cohesive energies of 22 transition metals missed by 0.4 eV per atom on average, and a compound carries its elements' errors in proportion.", "The states at the Fermi level are averaged over about 0.1 eV.", "A label such as Pd1 counts that element's sites, in the structure's order.", "The formation energy is relative to antiferromagnetic δ-Mn (lower in r²SCAN than its usual form), fcc Pd (ferromagnetic in r²SCAN, unlike the real metal; the moments lower that metal by about 10 meV per Pd atom) and grey Sn.", "Our list of phases has no other structure of this formula, so none was compared.", "r²SCAN puts grey tin, the reference for Sn, about 0.1 eV per atom too far below white tin, the metal (against the real difference in Mehl et al., arXiv:2010.07168). So a metal's formation energy can be about 0.1 eV too high for each Sn atom, as our fit to measured intermetallics also finds, with a wide scatter. That changes its energy above the hull only where elemental Sn is a competing phase.", "r²SCAN can give a metal moments that are too large, or that the real one lacks, and can choose the wrong order."], "caution": "Some of these results are doubtful; see the notes after them.", "values": {"formation_energy_eV_per_atom": -0.465, "energy_above_hull_meV_per_atom": 50, "cohesive_energy_eV_per_atom": 4.28, "band_gap_eV": 0.0, "states_at_fermi_level_per_eV_per_atom": 0.34, "unenhanced_sommerfeld_coefficient_mJ_per_K2_per_mol_of_atoms": 0.8, "density_g_per_cm3": 10.54, "volume_Å3_per_atom": 15.73, "magnetic_order": "antiferromagnetic", "kind_of_order_is_decided_in_this_method": true, "net_moment_μB_per_formula_unit": 0.0, "formation_energy_with_spin_orbit_eV_per_atom": -0.46, "band_gap_with_spin_orbit_eV": 0.0, "states_at_fermi_level_with_spin_orbit_per_eV_per_atom": 0.34, "dimensions_of_bonding": 3, "is_polar": false, "nearest_neighbours_Å": {"Mn–Pd": 2.74, "Pd–Sn": 2.74}, "neighbours": {"Mn": "10 Pd (4 at 2.74, 4 at 2.75 and 2 at 2.96 Å) and 2 Sn at 2.93 Å [cuboctahedron]", "Pd1": "3 Mn (2 at 2.75 and 1 at 2.96 Å), 2 Sn at 2.75 Å and 7 Pd at 2.81 to 2.93 Å [cuboctahedron]", "Pd2": "3 Sn (2 at 2.74 and 1 at 2.97 Å), 2 Mn at 2.74 Å and 7 Pd (1 at 2.81, 4 at 2.82 and 2 at 2.93 Å) [cuboctahedron]", "Sn": "10 Pd (4 at 2.74, 4 at 2.75 and 2 at 2.97 Å) and 2 Mn at 2.93 Å [cuboctahedron]"}, "lowest_mixture_of_other_formulas": [{"formula": "Pd3Sn", "space_group": "Pm-3m", "share_of_atoms": 0.667, "formation_energy_eV_per_atom": -0.5, "structure_is_from": "the Materials Project"}, {"formula": "MnPd", "space_group": "P4/mmm", "share_of_atoms": 0.333, "formation_energy_eV_per_atom": -0.544, "structure_is_from": "the Materials Project"}], "energy_above_that_mixture_meV_per_atom": 50}, "structure": {"cell": {"a": 4.704, "b": 8.752, "c": 4.705, "beta": 102.97}, "sites": [["Mn", "2a", 0, 0, 0], ["Pd", "4g", 0, 0.3377, 0], ["Pd", "4h", 0, 0.1607, 0.5], ["Sn", "2d", 0, 0.5, 0.5]], "relaxed_in": "r²SCAN", "before_relaxation": {"source": "a calculated one from the Alexandria database", "space_group": "C2/m", "cell": {"a": 4.754, "b": 8.783, "c": 4.753, "beta": 104.25}, "sites": [["Mn", "2a", 0, 0, 0], ["Pd", "4g", 0, 0.3368, 0], ["Pd", "4h", 0, 0.1609, 0.5], ["Sn", "2d", 0, 0.5, 0.5]]}}, "notes_on_the_results": {"notes": ["In its magnetic order, a distortion strains the crystal by up to 0.5%, which is averaged out in the structure that is given."]}, "run_times": {"relaxation_and_ground_state": ["The learned potential PET-OMat, first guess at the structure, which DFT may not use (6 atoms): 9 s on 4 vCPUs (AMD EPYC).", "r²SCAN single point, 3 runs (6 atoms, spin-polarised): from 9 s (96 k-points) to 23 s (384 k-points, light settings) on 4 vCPUs (AMD EPYC), summing to 54 s.", "r²SCAN single point, 10 runs (spin-polarised): from 10 s (12 atoms, 160 k-points, light settings) to 28 s (12 atoms, 486 k-points) on 16 vCPUs (AMD EPYC), summing to 2.7 min.", "r²SCAN relaxation, 3 runs (spin-polarised): from 19 s (6 atoms, 432 k-points, 6 steps) to 49 s (12 atoms, 486 k-points, 5 steps) on 16 vCPUs (AMD EPYC), summing to 98 s.", "r²SCAN relaxation, 2 runs (12 atoms, spin-polarised): 7.7 min (224 k-points, 6 steps) and 13 min (486 k-points, 3 steps) on 32 vCPUs (AMD EPYC).", "r²SCAN single point, 2 runs (12 atoms, 486 k-points, spin-polarised): 5.0 to 6.2 min each on 32 vCPUs (Intel Xeon).", "r²SCAN single point with band energies, 2 runs (12 atoms, 486 k-points, spin-polarised): 41 s (bands at 284 k-points) and 55 s (bands at 285 k-points) on 16 vCPUs (AMD EPYC).", "r²SCAN single point with density of states (12 atoms, 108 k-points, 864-point k-mesh for the density of states, spin-polarised): 27 s on 16 vCPUs (AMD EPYC).", "r²SCAN+SOC single point with density of states (12 atoms, 108 k-points, 864-point k-mesh for the density of states): 2.4 min on 16 vCPUs (AMD EPYC).", "Together these used 19 vCPU-hours."]}}